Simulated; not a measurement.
{"formula": "KCoF3", "space_group": "Pm-3m", "property": "the electronic and static permittivities, Born charges and optical vibrations at Γ", "method": {"name": "a repeat of the dielectric response, starting from the crystal as relaxed in r²SCAN+U (U = 2.3 eV on Co)", "program": "VASP 6.6.1", "run_in": "PBEsol+U", "the_first_calculation_was_run_in": "PBEsol+U", "as_run": ["VASP calculated the response to a field by perturbation theory, and the vibrations at Γ from displacements in PBEsol+U, for the crystal as our DFT code relaxed it, in its magnetic order."], "by_quantity": ["birefringence: PBEsol+U, of the electrons alone, at long wavelengths, on the crystal relaxed again in that; in size", "electronic permittivity, static permittivity: PBEsol+U, on the crystal relaxed again in that", "refractive index: PBEsol+U, of the electrons alone, at long wavelengths, on the crystal relaxed again in that"], "the_first_calculation_in_general": "Perturbation theory gives the electronic permittivity and Born charges, without dispersion corrections. Where it can't take the ground state's functional, the crystal is relaxed in another. Harmonic vibrations give the ions' part. Against measurements, r²SCAN's electronic permittivity was typically 5% off (HSE06's 2%), at worst 31% high or 66% low, and the top frequency 3%. Across 120 crystals, r²SCAN's static permittivity was typically 4% off below 20, and 21% above. Our DFT code gives the electrons' response and force constants. A repeat uses VASP. Our own scripts take slopes where VASP gives only forces or Berry phases, impose symmetry and sum rules, find the modes, and apply Gonze and Lee's formulas.", "caveats": ["VASP's response to a field is on a fixed k-mesh, and unlike our DFT code's has no test of its own error."]}, "notes": ["VASP calculated the response to a field by perturbation theory, and the vibrations at Γ from displacements in PBEsol+U, for the crystal as our DFT code relaxed it, in its magnetic order.", "VASP's response to a field is on a fixed k-mesh, and unlike our DFT code's has no test of its own error."], "structure": {"cell": {"a": 4.064}, "sites": [["K", "1a", 0, 0, 0], ["Co", "1b", 0.5, 0.5, 0.5], ["F", "3c", 0, 0.5, 0.5]], "relaxed_in": "r²SCAN+U (U = 2.3 eV on Co)", "starting_structure": "a measured one from the Crystallography Open Database"}, "values": {"electronic_permittivity": 2.54, "static_permittivity": 8.2, "refractive_index": 1.595, "birefringence": 0.002, "lowest_optical_vibration_at_Γ_in_cm⁻¹": 36, "highest_vibration_at_Γ_without_the_longitudinal_shift_in_cm⁻¹": 522, "highest_vibration_at_Γ_with_the_longitudinal_shift_in_cm⁻¹": 522}, "notes_on_the_results": {"notes": ["Electronic permittivity ε∞, with the ions held: 2.55 along a, 2.54 along b and 2.54 along c, with a mean of 2.54. Well below the gap and above the vibrations, the mean gives a refractive index of 1.595, and the birefringence is 0.002.", "Born charges in e, as means over directions, with their range over an element's sites: K +1.21, Co +2.24, F −1.15.", "Static permittivity, with the ions free and the cell held: 8.03 along a, 8.21 along b and 8.48 along c, with a mean of 8.24. Of the 5.70 that the ions add to the mean, 1.07 comes from the vibration at 119 cm⁻¹ (kinetic energy 74% K and 16% F), 1.05 from that at 117 cm⁻¹ (75% K, 15% F and 11% Co) and 1.04 from that at 115 cm⁻¹ (75% K, 14% F and 11% Co). The polar vibrations' mean frequency, weighted by what each adds and taken over inverse squares, is 144 cm⁻¹.", "Optical vibrations at Γ, without the longitudinal shift, run from 36 to 522 cm⁻¹, and number 27. The lowest one's kinetic energy is 100% F, and the highest one's 100% F. With the field that a long polar wave brings, the polar vibrations reach 513 cm⁻¹ at most, so the highest frequency is still the 522 of one that isn't polar."]}, "run_times": {"this_calculation": ["VASP, PBEsol+U DFPT permittivity and Born charges with their ground state (10 atoms, 192 k-points, spin-polarised): 35 min on 16 vCPUs (Intel Xeon).", "VASP, PBEsol+U forces in one displaced cell for Γ phonons, 11 runs (10 atoms, 4×4×4 k-mesh, spin-polarised): 1.8 to 6.2 min each on 16 vCPUs, summing to 36 min.", "Together these used 19 vCPU-hours."]}}